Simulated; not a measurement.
{"formula": "Y0.5Sr0.5Si", "space_group": "Cmcm", "property": "random alloy", "of": {"alloy": "Y1-xSrxSi", "x": 0.5}, "method": {"name": "r²SCAN on a special quasirandom cell of 60 atoms, at 0 K and without the entropy of mixing", "program": "The DFT code, and icet 4.0 for the arrangement", "known_error": "We have no test on such alloys, and in our tests on eight alloys of two metals, the mixing energy missed the measured or fitted one by 17 meV per atom on average, and by 48 in Cu–Au."}, "notes": ["Neither end member was found to have moments, and the cell was calculated without spin.", "Our list of phases has no other structure of this formula, so none was compared."], "values": {"mixing_energy_meV_per_atom": 83.1, "interaction_parameter_eV_per_shared_site": 0.665, "formation_energy_eV_per_atom": -0.641, "density_g_per_cm3": 3.97, "volume_Å3_per_atom": 24.36, "volume_above_vegards_law_percent": -1.0}, "structure": {"cell": {"a": 4.525, "b": 10.951, "c": 3.932}, "sites": [[{"Y": 0.5, "Sr": 0.5}, "4c", 0, 0.1404, 0.25], ["Si", "4c", 0, 0.4303, 0.25]], "relaxed_in": "r²SCAN", "starting_structure": "one between the relaxed YSi and SrSi, both begun in the structure of YSi, which is a calculated one from the Materials Project"}, "ground_state": {"method": "r²SCAN", "program": "dft", "energy_above_hull_meV_per_atom": 83}, "notes_on_the_results": {"notes": ["The mixing energy takes the end members on the cell's own k-points, and would be 83.3 meV per atom with them on their usual meshes. In our tests on small cells of metals, the k-points left errors of up to 4 meV per atom in the mixing energy.", "The structure is the supercell's average, in YSi's symmetry, and the atoms lie up to 0.21 Å from its sites. A learned potential took the relaxation's first steps, and DFT finished it.", "The formation energy is relative to fcc Sr (ferromagnetic in r²SCAN, unlike the real metal; the moments lower it by about 8 meV per atom), hcp Y (ferromagnetic in r²SCAN, unlike the real metal; the moments lower it by about 40 meV per atom) and diamond Si."]}, "run_times": {"this_property": ["r²SCAN single point, 14 runs: from 2 s (4 atoms, 120 k-points, spin-polarised) to 20 s (8 atoms, 210 k-points, spin-polarised, light settings) on 4 vCPUs, summing to 1.7 min.", "r²SCAN single point, 5 runs: from 5 s (8 atoms, 256 k-points, spin-polarised, light settings) to 3.2 min (60 atoms, 80 k-points) on 16 vCPUs (AMD EPYC), summing to 3.8 min.", "r²SCAN relaxation, 4 runs (4 atoms): from 7 s (448 k-points, 5 steps) to 9 s (336 k-points, 4 steps) on 4 vCPUs, summing to 32 s.", "r²SCAN relaxation, 3 runs: from 12 s (4 atoms, 2,496 k-points, 5 steps) to 2.7 min (60 atoms, 36 k-points, 6 steps) on 16 vCPUs, summing to 3.1 min.", "r²SCAN single point with band energies, 4 runs (4 atoms): from 8 s (480 k-points, bands at 401 k-points) to 18 s (384 k-points, bands at 316 k-points) on 4 vCPUs (AMD EPYC), summing to 44 s.", "r²SCAN single point with band energies (4 atoms, 384 k-points, bands at 1,074 k-points): 10 s on 16 vCPUs (AMD EPYC).", "The learned potential PET-MAD, first guess at the structure, which DFT may not use (4 atoms): 10 s on 4 vCPUs (AMD EPYC).", "The learned potential PET-MAD, relaxations of the shaken end members, with the choice of their supercell (60 atoms): 22 s on 4 vCPUs (Intel Xeon).", "icet and the learned potential PET-MAD, search for a special quasirandom structure, and its relaxation to start DFT from (60 atoms): 35 s on 4 vCPUs (Intel Xeon).", "Together these used 2.2 vCPU-hours.", "Its runs, timed or not, include those on its pure end members."]}}